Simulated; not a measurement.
{"formula": "CdFe2Br8", "space_group": "C2/m", "property": "Bader charges", "method": {"name": "r²SCAN+U+rVV10 (U = 2.5 eV on Fe), with Bader's analysis of the density", "program": "our DFT code", "known_error": "In our tests on over 100 crystals, our DFT code's and VASP's mean charges of an element differed by 0.01 e in the median, and by about 0.3 e at most, in perchlorates, where our DFT code's match a calculation with all the electrons."}, "notes": ["Sites are numbered by element in the order of the structure's list, and are given only where an element's atoms differ by 0.05 e or more.", "A Bader charge is not an oxidation state: in a salt it's usually smaller, and in an alloy it also counts how the atoms share the space.", "Our own script averages the atoms' charges, and gives any maximum of the density on a bond between two like atoms of a non-metal or metalloid to those atoms.", "The remaining notes are on the crystal's structure and ground state.", "In our tests on five chlorides and bromides, the gap in r²SCAN with a U was up to 1.5 eV too narrow.", "r²SCAN+U+rVV10 can choose the wrong magnetic order, or give one to a crystal that really has none."], "caution": "The crystal's structure or ground state is in some doubt; see the notes after the results.", "values": {"mean_charges_e": {"Cd": 1.09, "Fe": 1.41, "Br": -0.49}, "charges_of_unlike_sites_e": {"Br1": -0.51, "Br2": -0.46, "Br3": -0.49}, "mean_basin_volumes_Å3": {"Cd": 17.0, "Fe": 12.3, "Br": 37.2}}, "structure": {"cell": {"a": 13.583, "b": 7.858, "c": 6.408, "beta": 93.58}, "sites": [["Cd", "2a", 0, 0, 0], ["Fe", "4i", 0.1763, 0, 0.6249], ["Br", "4i", 0.1754, 0, 0.2548], ["Br", "4i", 0.3388, 0, 0.7476], ["Br", "8j", 0.0872, 0.2377, 0.7512]], "relaxed_in": "r²SCAN+U+rVV10 (U = 2.5 eV on Fe)", "starting_structure": "a calculated one from the Open Quantum Materials Database"}, "ground_state": {"method": "r²SCAN+U+rVV10", "program": "our DFT code", "energy_above_hull_meV_per_atom": 52, "magnetic_order": "antiferromagnetic"}, "notes_on_the_results": {"notes": ["The remaining notes are on the crystal's structure and ground state.", "The crystal's relaxation moved far from the starting structure."]}, "run_times": {"this_property": ["Our DFT code, r²SCAN+U+rVV10 single point with Bader charges (22 atoms, 60 k-points, spin-polarised): 59 s on 16 vCPUs (Intel Xeon)."]}}